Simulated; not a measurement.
{"formula": "Y6Ag5", "space_group": "Immm", "property": "plasma frequency and Fermi velocity", "method": {"name": "r²SCAN", "program": "The DFT code and BoltzTraP2 26.3.1", "known_error": "In our tests on 28 metals, its plasma frequencies missed the measured ones by 13% in the median and were mostly too high, most of all in the magnets Fe and FeSn, at 1.7 and 2.6 times the measured."}, "notes": ["BoltzTraP2 interpolated the bands from 2236 irreducible k-points. The sums over the Fermi surface are at 300 K, without spin–orbit coupling. The plasma frequency is Drude's, unscreened. All electrons are taken to have one mean free path λ, which isn't calculated. Correlations that make electrons heavier are left out."], "values": {"plasma_frequency_eV": 3.14, "rms_fermi_velocity_1e5_m_per_s": 3.7, "resistivity_times_mean_free_path_1e-16_ohm_m2": 19.6, "lowest_plasma_frequency_eV": 2.33, "highest_plasma_frequency_eV": 3.66, "resistivity_times_mean_free_path_along_best_axis_1e-16_ohm_m2": 14.9, "resistivity_times_mean_free_path_along_worst_axis_1e-16_ohm_m2": 33.9}, "structure": {"cell": {"a": 5.078, "b": 7.245, "c": 15.199}, "sites": [["Y", "4g", 0, 0.2519, 0], ["Y", "8l", 0, 0.2481, 0.3366], ["Ag", "2b", 0, 0.5, 0.5], ["Ag", "4i", 0, 0, 0.1702], ["Ag", "4j", 0.5, 0, 0.3281]], "relaxed_in": "r²SCAN", "starting_structure": "a calculated one from the Alexandria database"}, "ground_state": {"method": "r²SCAN", "program": "dft", "energy_above_hull_meV_per_atom": 70, "magnetic_order": "none"}, "notes_on_the_results": {"notes": ["The plasma frequency is 3.66 eV along b, 3.30 along a and 2.33 along c, with a root mean square of 3.14. On their own k-mesh, these sums have 0.70 states per eV and atom at the Fermi level.", "The resistivity times λ is 14.9 × 10⁻¹⁶ Ω m² along b, 17.7 along a and 33.9 along c, with a harmonic mean of 19.6."]}, "run_times": {"this_property": ["r²SCAN single point with band energies, 10 runs (11 atoms, 160 k-points): from 6 s (bands at 50 k-points) to 64 s (bands at 320 k-points) on 16 vCPUs, summing to 4.4 min.", "BoltzTraP2, band interpolation and Boltzmann transport, 5 runs (11 atoms, 9 bands): from 3 s (50 irreducible k-points) to 25 s (2,236 irreducible k-points) on 4 vCPUs (Intel Xeon), summing to 40 s.", "Together these used 73 vCPU-minutes."]}}